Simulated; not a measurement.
{"formula": "Y4P3S", "space_group": "I4/mmm", "property": "Bader charges", "method": {"name": "r²SCAN, with Bader's analysis of the density", "program": "our DFT code", "known_error": "In our tests on over 100 crystals, our DFT code's and VASP's mean charges of an element differed by 0.01 e in the median, and by about 0.3 e at most, in perchlorates, where our DFT code's match a calculation with all the electrons."}, "notes": ["A Bader charge is not an oxidation state: in a salt it's usually smaller, and in an alloy it also counts how the atoms share the space.", "Our own script averages the atoms' charges, and gives any maximum of the density on a bond between two like atoms of a non-metal or metalloid to those atoms.", "Electrons between the atoms, as in an electride, count as an atom's unless the density has a maximum there."], "values": {"mean_charges_e": {"Y": 1.84, "P": -1.94, "S": -1.55}, "mean_basin_volumes_Å3": {"Y": 15.0, "P": 30.6, "S": 27.7}}, "structure": {"cell": {"a": 5.642, "c": 11.279}, "sites": [["Y", "4c", 0, 0.5, 0], ["Y", "4e", 0, 0, 0.2468], ["P", "2a", 0, 0, 0], ["P", "4d", 0, 0.5, 0.25], ["S", "2b", 0, 0, 0.5]], "relaxed_in": "r²SCAN", "starting_structure": "a calculated one from the Alexandria database"}, "ground_state": {"method": "r²SCAN", "program": "our DFT code", "energy_above_hull_meV_per_atom": 0, "magnetic_order": "none"}, "run_times": {"this_property": ["Our DFT code, r²SCAN single point with Bader charges (8 atoms, 600 k-points): 13 s on 4 vCPUs (AMD EPYC)."]}}